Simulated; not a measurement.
{"series": "A molecule breaks one of a surface atom's bonds (the etchant: HF; the proton's relay: none; the atom's end groups: (CH₃); the atom's bonds to the solid: 3; the kind of bond: an end group's)", "what_changes": "the surface and its site", "about": "These values are gathered from the members' own records, and the series may have further members that aren't given here. A pair of members is compared in the methods that have both. The methods disagree on it if two put it in opposite orders, each by more than any stated margin, and it's otherwise too close to tell if one is within that margin. Signs are counted likewise. A percentage is null where the mean size is within the margin. Agreement between methods doesn't show that they're right.", "quantities": [{"quantity": "the barrier from the lowest earlier minimum on the surface to the saddle, in eV", "methods_and_checks": ["Plane-wave PAW DFT on slabs in VASP 6.6.1, with no zero-point terms. A learned potential proposed the structures, r²SCAN+rVV10 converged them, and any other method is a single point on those. Where 17 saddles from the same search were set against experiments, mostly for small molecules on silicon and metals, r²SCAN+rVV10's energy from the gas was off by 0.38 eV on average (70% of their mean size), and too low in 16. Against seven measured activation energies of eliminations from silanes, halodisilanes and germanes in the gas, r²SCAN+rVV10 with zero-point terms was off by 0.18 eV on average (8%), and missed our mark on the changes between like reactions (0.28 eV off, or about 100% of their mean size). On those molecules ωB97M-V (7%) and CCSD(T) (5%) met our marks. The highest step of one atom's removal didn't predict the measured activation energies of eight whole etches of Si and SiO₂, and missed our mark. Three of those, all by halogens or their atoms, had a stage for which no path to a stable product was found, and the other five were off by 0.8 eV on average (about 80%). These checks, and any counts of repeated searches, are from calculations in our DFT code, another code. The quickest 26 of 28 steps that were searched afresh in both codes had the same sort of outcome, though in one a search found only a part of the path. Their r²SCAN+rVV10 barriers and other energies differed by a mean 0.018 eV (under 2%), and by at most 0.05 eV but for two reaction energies (0.13 and 0.28 eV), whose searches probably found different products. The other 2 weren't compared. RPBE has no dispersion term, so can put a state that dispersion binds, as it does a large adsorbed molecule, far too high. The methods' agreement is therefore also counted without it. A value “on a cluster” is a hybrid's on the slab, corrected to the named method on a cluster that is cut from it, and so isn't independent of that hybrid's."], "members": [{"member": "Si(111), with one CH₃ on each top Si atom; site 1; (*Si)₃Si(CH₃); bond to CH₃", "r²SCAN+rVV10": 1.95, "CCSD(T) on a cluster": 2.32, "HSE06-D3(BJ)": 2.15, "rev-vdW-DF2": 1.84, "RPBE": 2.35, "ωB97M-V on a cluster": 2.12}, {"member": "amorphous SiO₂ with 4.1 Si–CH₃ per nm²; site 3; (*O)₃Si(CH₃); bond to CH₃", "note": "Its own record lists a doubt. Its layer is crowded, and the value includes that strain or its relief.", "r²SCAN+rVV10": 1.97, "CCSD(T) on a cluster": 2.26, "HSE06-D3(BJ)": 2.11, "rev-vdW-DF2": 1.96, "RPBE": 2.08, "ωB97M-V on a cluster": 2.14}, {"member": "α-cristobalite SiO₂(101) with 4.9 single silanols per nm²; site 1; (*O)₃Si(CH₃); bond to CH₃", "r²SCAN+rVV10": 2.1, "CCSD(T) on a cluster": 2.42, "HSE06-D3(BJ)": 2.23, "rev-vdW-DF2": 2.06, "RPBE": 2.18, "ωB97M-V on a cluster": 2.28}, {"member": "β-Si₃N₄(0001) with 6.0 NH₂ and 6.0 NH per nm²; site 1; (*N)₂(*NH)Si(CH₃); bond to CH₃", "note": "Its own record lists a doubt.", "r²SCAN+rVV10": 2.09, "CCSD(T) on a cluster": 2.49, "HSE06-D3(BJ)": 2.23, "rev-vdW-DF2": 2.0, "RPBE": 2.19, "ωB97M-V on a cluster": 2.31}], "agreement": {"margin": 0.03, "all methods but CCSD(T) on a cluster and RPBE and ωB97M-V on a cluster": {"on_each_member's_sign": {"agree": 4, "disagree": 0}, "on_each_pair's_order": {"agree": 4, "disagree": 1, "too_close_to_tell": 1}}, "all methods": {"on_each_member's_sign": {"agree": 4, "disagree": 0}, "on_each_pair's_order": {"agree": 2, "disagree": 4}}, "HSE06-D3(BJ) against r²SCAN+rVV10": {"on_each_member's_sign": {"agree": 4, "disagree": 0}, "on_each_pair's_order": {"agree": 4, "disagree": 0, "too_close_to_tell": 2}, "mean_difference": 0.152, "mean_absolute_difference_as_percent_of_the_mean_size": 7.5, "mean_absolute_difference_in_changes_between_members_as_percent_of_their_mean_size": 36.8}, "rev-vdW-DF2 against r²SCAN+rVV10": {"on_each_member's_sign": {"agree": 4, "disagree": 0}, "on_each_pair's_order": {"agree": 4, "disagree": 0, "too_close_to_tell": 2}, "mean_difference": -0.0625, "mean_absolute_difference_as_percent_of_the_mean_size": 3.1, "mean_absolute_difference_in_changes_between_members_as_percent_of_their_mean_size": 61.4}, "CCSD(T) on a cluster against r²SCAN+rVV10": {"on_each_member's_sign": {"agree": 4, "disagree": 0}, "on_each_pair's_order": {"agree": 4, "disagree": 0, "too_close_to_tell": 2}, "mean_difference": 0.345, "mean_absolute_difference_as_percent_of_the_mean_size": 17.0, "mean_absolute_difference_in_changes_between_members_as_percent_of_their_mean_size": 66.7}, "RPBE against r²SCAN+rVV10": {"on_each_member's_sign": {"agree": 4, "disagree": 0}, "on_each_pair's_order": {"agree": 2, "disagree": 2, "too_close_to_tell": 2}, "mean_difference": 0.173, "mean_absolute_difference_as_percent_of_the_mean_size": 8.5, "mean_absolute_difference_in_changes_between_members_as_percent_of_their_mean_size": 170.2}, "ωB97M-V on a cluster against r²SCAN+rVV10": {"on_each_member's_sign": {"agree": 4, "disagree": 0}, "on_each_pair's_order": {"agree": 4, "disagree": 0, "too_close_to_tell": 2}, "mean_difference": 0.185, "mean_absolute_difference_as_percent_of_the_mean_size": 9.1, "mean_absolute_difference_in_changes_between_members_as_percent_of_their_mean_size": 28.1}}}, {"quantity": "the largest rise on the whole way from the reactants to the products, any desorption included, in eV", "methods_and_checks": ["Plane-wave PAW DFT on slabs in VASP 6.6.1, with no zero-point terms. A learned potential proposed the structures, r²SCAN+rVV10 converged them, and any other method is a single point on those. Where 17 saddles from the same search were set against experiments, mostly for small molecules on silicon and metals, r²SCAN+rVV10's energy from the gas was off by 0.38 eV on average (70% of their mean size), and too low in 16. Against seven measured activation energies of eliminations from silanes, halodisilanes and germanes in the gas, r²SCAN+rVV10 with zero-point terms was off by 0.18 eV on average (8%), and missed our mark on the changes between like reactions (0.28 eV off, or about 100% of their mean size). On those molecules ωB97M-V (7%) and CCSD(T) (5%) met our marks. The highest step of one atom's removal didn't predict the measured activation energies of eight whole etches of Si and SiO₂, and missed our mark. Three of those, all by halogens or their atoms, had a stage for which no path to a stable product was found, and the other five were off by 0.8 eV on average (about 80%). These checks, and any counts of repeated searches, are from calculations in our DFT code, another code. The quickest 26 of 28 steps that were searched afresh in both codes had the same sort of outcome, though in one a search found only a part of the path. Their r²SCAN+rVV10 barriers and other energies differed by a mean 0.018 eV (under 2%), and by at most 0.05 eV but for two reaction energies (0.13 and 0.28 eV), whose searches probably found different products. The other 2 weren't compared. RPBE has no dispersion term, so can put a state that dispersion binds, as it does a large adsorbed molecule, far too high. The methods' agreement is therefore also counted without it. A value “on a cluster” is a hybrid's on the slab, corrected to the named method on a cluster that is cut from it, and so isn't independent of that hybrid's."], "members": [{"member": "Si(111), with one CH₃ on each top Si atom; site 1; (*Si)₃Si(CH₃); bond to CH₃", "r²SCAN+rVV10": 1.95, "CCSD(T) on a cluster": 2.32, "HSE06-D3(BJ)": 2.15, "rev-vdW-DF2": 1.84, "RPBE": 2.35, "ωB97M-V on a cluster": 2.12}, {"member": "amorphous SiO₂ with 4.1 Si–CH₃ per nm²; site 3; (*O)₃Si(CH₃); bond to CH₃", "note": "Its own record lists a doubt. Its layer is crowded, and the value includes that strain or its relief.", "r²SCAN+rVV10": 1.97, "CCSD(T) on a cluster": 2.26, "HSE06-D3(BJ)": 2.11, "rev-vdW-DF2": 1.96, "RPBE": 2.08, "ωB97M-V on a cluster": 2.14}, {"member": "α-cristobalite SiO₂(101) with 4.9 single silanols per nm²; site 1; (*O)₃Si(CH₃); bond to CH₃", "r²SCAN+rVV10": 2.1, "CCSD(T) on a cluster": 2.42, "HSE06-D3(BJ)": 2.23, "rev-vdW-DF2": 2.06, "RPBE": 2.18, "ωB97M-V on a cluster": 2.28}, {"member": "β-Si₃N₄(0001) with 6.0 NH₂ and 6.0 NH per nm²; site 1; (*N)₂(*NH)Si(CH₃); bond to CH₃", "note": "Its own record lists a doubt.", "r²SCAN+rVV10": 2.09, "CCSD(T) on a cluster": 2.49, "HSE06-D3(BJ)": 2.23, "rev-vdW-DF2": 2.0, "RPBE": 2.19, "ωB97M-V on a cluster": 2.31}], "agreement": {"margin": 0.03, "all methods but CCSD(T) on a cluster and RPBE and ωB97M-V on a cluster": {"on_each_member's_sign": {"agree": 4, "disagree": 0}, "on_each_pair's_order": {"agree": 4, "disagree": 1, "too_close_to_tell": 1}}, "all methods": {"on_each_member's_sign": {"agree": 4, "disagree": 0}, "on_each_pair's_order": {"agree": 2, "disagree": 4}}, "HSE06-D3(BJ) against r²SCAN+rVV10": {"on_each_member's_sign": {"agree": 4, "disagree": 0}, "on_each_pair's_order": {"agree": 4, "disagree": 0, "too_close_to_tell": 2}, "mean_difference": 0.152, "mean_absolute_difference_as_percent_of_the_mean_size": 7.5, "mean_absolute_difference_in_changes_between_members_as_percent_of_their_mean_size": 36.8}, "rev-vdW-DF2 against r²SCAN+rVV10": {"on_each_member's_sign": {"agree": 4, "disagree": 0}, "on_each_pair's_order": {"agree": 4, "disagree": 0, "too_close_to_tell": 2}, "mean_difference": -0.0625, "mean_absolute_difference_as_percent_of_the_mean_size": 3.1, "mean_absolute_difference_in_changes_between_members_as_percent_of_their_mean_size": 61.4}, "CCSD(T) on a cluster against r²SCAN+rVV10": {"on_each_member's_sign": {"agree": 4, "disagree": 0}, "on_each_pair's_order": {"agree": 4, "disagree": 0, "too_close_to_tell": 2}, "mean_difference": 0.345, "mean_absolute_difference_as_percent_of_the_mean_size": 17.0, "mean_absolute_difference_in_changes_between_members_as_percent_of_their_mean_size": 66.7}, "RPBE against r²SCAN+rVV10": {"on_each_member's_sign": {"agree": 4, "disagree": 0}, "on_each_pair's_order": {"agree": 2, "disagree": 2, "too_close_to_tell": 2}, "mean_difference": 0.173, "mean_absolute_difference_as_percent_of_the_mean_size": 8.5, "mean_absolute_difference_in_changes_between_members_as_percent_of_their_mean_size": 170.2}, "ωB97M-V on a cluster against r²SCAN+rVV10": {"on_each_member's_sign": {"agree": 4, "disagree": 0}, "on_each_pair's_order": {"agree": 4, "disagree": 0, "too_close_to_tell": 2}, "mean_difference": 0.185, "mean_absolute_difference_as_percent_of_the_mean_size": 9.1, "mean_absolute_difference_in_changes_between_members_as_percent_of_their_mean_size": 28.1}}}, {"quantity": "the saddle's energy from the gas, in eV", "methods_and_checks": ["Plane-wave PAW DFT on slabs in VASP 6.6.1, with no zero-point terms. A learned potential proposed the structures, r²SCAN+rVV10 converged them, and any other method is a single point on those. Where 17 saddles from the same search were set against experiments, mostly for small molecules on silicon and metals, r²SCAN+rVV10's energy from the gas was off by 0.38 eV on average (70% of their mean size), and too low in 16. Against seven measured activation energies of eliminations from silanes, halodisilanes and germanes in the gas, r²SCAN+rVV10 with zero-point terms was off by 0.18 eV on average (8%), and missed our mark on the changes between like reactions (0.28 eV off, or about 100% of their mean size). On those molecules ωB97M-V (7%) and CCSD(T) (5%) met our marks. The highest step of one atom's removal didn't predict the measured activation energies of eight whole etches of Si and SiO₂, and missed our mark. Three of those, all by halogens or their atoms, had a stage for which no path to a stable product was found, and the other five were off by 0.8 eV on average (about 80%). These checks, and any counts of repeated searches, are from calculations in our DFT code, another code. The quickest 26 of 28 steps that were searched afresh in both codes had the same sort of outcome, though in one a search found only a part of the path. Their r²SCAN+rVV10 barriers and other energies differed by a mean 0.018 eV (under 2%), and by at most 0.05 eV but for two reaction energies (0.13 and 0.28 eV), whose searches probably found different products. The other 2 weren't compared. RPBE has no dispersion term, so can put a state that dispersion binds, as it does a large adsorbed molecule, far too high. The methods' agreement is therefore also counted without it. A value “on a cluster” is a hybrid's on the slab, corrected to the named method on a cluster that is cut from it, and so isn't independent of that hybrid's."], "members": [{"member": "Si(111), with one CH₃ on each top Si atom; site 1; (*Si)₃Si(CH₃); bond to CH₃", "r²SCAN+rVV10": 1.79, "CCSD(T) on a cluster": 2.21, "HSE06-D3(BJ)": 2.01, "rev-vdW-DF2": 1.7, "RPBE": 2.33, "ωB97M-V on a cluster": 2.0}, {"member": "amorphous SiO₂ with 4.1 Si–CH₃ per nm²; site 3; (*O)₃Si(CH₃); bond to CH₃", "note": "Its own record lists a doubt. Its layer is crowded, and the value includes that strain or its relief.", "r²SCAN+rVV10": 1.54, "CCSD(T) on a cluster": 1.89, "HSE06-D3(BJ)": 1.71, "rev-vdW-DF2": 1.54, "RPBE": 1.86, "ωB97M-V on a cluster": 1.75}, {"member": "α-cristobalite SiO₂(101) with 4.9 single silanols per nm²; site 1; (*O)₃Si(CH₃); bond to CH₃", "r²SCAN+rVV10": 1.47, "CCSD(T) on a cluster": 1.84, "HSE06-D3(BJ)": 1.65, "rev-vdW-DF2": 1.49, "RPBE": 1.88, "ωB97M-V on a cluster": 1.69}, {"member": "β-Si₃N₄(0001) with 6.0 NH₂ and 6.0 NH per nm²; site 1; (*N)₂(*NH)Si(CH₃); bond to CH₃", "note": "Its own record lists a doubt.", "r²SCAN+rVV10": 1.29, "CCSD(T) on a cluster": 1.78, "HSE06-D3(BJ)": 1.51, "rev-vdW-DF2": 1.26, "RPBE": 1.7, "ωB97M-V on a cluster": 1.58}], "agreement": {"margin": 0.03, "all methods but CCSD(T) on a cluster and RPBE and ωB97M-V on a cluster": {"on_each_member's_sign": {"agree": 4, "disagree": 0}, "on_each_pair's_order": {"agree": 6, "disagree": 0}}, "all methods": {"on_each_member's_sign": {"agree": 4, "disagree": 0}, "on_each_pair's_order": {"agree": 5, "disagree": 0, "too_close_to_tell": 1}}, "HSE06-D3(BJ) against r²SCAN+rVV10": {"on_each_member's_sign": {"agree": 4, "disagree": 0}, "on_each_pair's_order": {"agree": 6, "disagree": 0}, "mean_difference": 0.197, "mean_absolute_difference_as_percent_of_the_mean_size": 13.0, "mean_absolute_difference_in_changes_between_members_as_percent_of_their_mean_size": 12.1}, "rev-vdW-DF2 against r²SCAN+rVV10": {"on_each_member's_sign": {"agree": 4, "disagree": 0}, "on_each_pair's_order": {"agree": 6, "disagree": 0}, "mean_difference": -0.025, "mean_absolute_difference_as_percent_of_the_mean_size": 2.3, "mean_absolute_difference_in_changes_between_members_as_percent_of_their_mean_size": 22.9}, "CCSD(T) on a cluster against r²SCAN+rVV10": {"on_each_member's_sign": {"agree": 4, "disagree": 0}, "on_each_pair's_order": {"agree": 6, "disagree": 0}, "mean_difference": 0.407, "mean_absolute_difference_as_percent_of_the_mean_size": 26.8, "mean_absolute_difference_in_changes_between_members_as_percent_of_their_mean_size": 29.9}, "RPBE against r²SCAN+rVV10": {"on_each_member's_sign": {"agree": 4, "disagree": 0}, "on_each_pair's_order": {"agree": 5, "disagree": 0, "too_close_to_tell": 1}, "mean_difference": 0.42, "mean_absolute_difference_as_percent_of_the_mean_size": 27.6, "mean_absolute_difference_in_changes_between_members_as_percent_of_their_mean_size": 42.0}, "ωB97M-V on a cluster against r²SCAN+rVV10": {"on_each_member's_sign": {"agree": 4, "disagree": 0}, "on_each_pair's_order": {"agree": 6, "disagree": 0}, "mean_difference": 0.232, "mean_absolute_difference_as_percent_of_the_mean_size": 15.3, "mean_absolute_difference_in_changes_between_members_as_percent_of_their_mean_size": 15.9}}}, {"quantity": "the adsorption energy, in eV", "methods_and_checks": ["Plane-wave PAW DFT on slabs in VASP 6.6.1, with no zero-point terms. A learned potential proposed the structures, r²SCAN+rVV10 converged them, and any other method is a single point on those. Where 17 saddles from the same search were set against experiments, mostly for small molecules on silicon and metals, r²SCAN+rVV10's energy from the gas was off by 0.38 eV on average (70% of their mean size), and too low in 16. Against seven measured activation energies of eliminations from silanes, halodisilanes and germanes in the gas, r²SCAN+rVV10 with zero-point terms was off by 0.18 eV on average (8%), and missed our mark on the changes between like reactions (0.28 eV off, or about 100% of their mean size). On those molecules ωB97M-V (7%) and CCSD(T) (5%) met our marks. The highest step of one atom's removal didn't predict the measured activation energies of eight whole etches of Si and SiO₂, and missed our mark. Three of those, all by halogens or their atoms, had a stage for which no path to a stable product was found, and the other five were off by 0.8 eV on average (about 80%). These checks, and any counts of repeated searches, are from calculations in our DFT code, another code. The quickest 26 of 28 steps that were searched afresh in both codes had the same sort of outcome, though in one a search found only a part of the path. Their r²SCAN+rVV10 barriers and other energies differed by a mean 0.018 eV (under 2%), and by at most 0.05 eV but for two reaction energies (0.13 and 0.28 eV), whose searches probably found different products. The other 2 weren't compared. RPBE has no dispersion term, so can put a state that dispersion binds, as it does a large adsorbed molecule, far too high. The methods' agreement is therefore also counted without it. A value “on a cluster” is a hybrid's on the slab, corrected to the named method on a cluster that is cut from it, and so isn't independent of that hybrid's."], "members": [{"member": "Si(111), with one CH₃ on each top Si atom; site 1; (*Si)₃Si(CH₃); bond to CH₃", "r²SCAN+rVV10": -0.16, "CCSD(T) on a cluster": -0.11, "HSE06-D3(BJ)": -0.13, "rev-vdW-DF2": -0.13, "RPBE": -0.02, "ωB97M-V on a cluster": -0.12}, {"member": "amorphous SiO₂ with 4.1 Si–CH₃ per nm²; site 3; (*O)₃Si(CH₃); bond to CH₃", "note": "Its own record lists a doubt. Its layer is crowded, and the value includes that strain or its relief.", "r²SCAN+rVV10": -0.44, "CCSD(T) on a cluster": -0.37, "HSE06-D3(BJ)": -0.41, "rev-vdW-DF2": -0.42, "RPBE": -0.22, "ωB97M-V on a cluster": -0.39}, {"member": "α-cristobalite SiO₂(101) with 4.9 single silanols per nm²; site 1; (*O)₃Si(CH₃); bond to CH₃", "r²SCAN+rVV10": -0.63, "CCSD(T) on a cluster": -0.58, "HSE06-D3(BJ)": -0.59, "rev-vdW-DF2": -0.57, "RPBE": -0.3, "ωB97M-V on a cluster": -0.6}, {"member": "β-Si₃N₄(0001) with 6.0 NH₂ and 6.0 NH per nm²; site 1; (*N)₂(*NH)Si(CH₃); bond to CH₃", "note": "Its own record lists a doubt.", "r²SCAN+rVV10": -0.8, "CCSD(T) on a cluster": -0.71, "HSE06-D3(BJ)": -0.72, "rev-vdW-DF2": -0.74, "RPBE": -0.5, "ωB97M-V on a cluster": -0.73}], "agreement": {"margin": 0.03, "all methods but CCSD(T) on a cluster and RPBE and ωB97M-V on a cluster": {"on_each_member's_sign": {"agree": 4, "disagree": 0}, "on_each_pair's_order": {"agree": 6, "disagree": 0}}, "all methods": {"on_each_member's_sign": {"agree": 3, "disagree": 0, "too_close_to_tell": 1}, "on_each_pair's_order": {"agree": 6, "disagree": 0}}, "HSE06-D3(BJ) against r²SCAN+rVV10": {"on_each_member's_sign": {"agree": 4, "disagree": 0}, "on_each_pair's_order": {"agree": 6, "disagree": 0}, "mean_difference": 0.045, "mean_absolute_difference_as_percent_of_the_mean_size": 8.9, "mean_absolute_difference_in_changes_between_members_as_percent_of_their_mean_size": 7.6}, "rev-vdW-DF2 against r²SCAN+rVV10": {"on_each_member's_sign": {"agree": 4, "disagree": 0}, "on_each_pair's_order": {"agree": 6, "disagree": 0}, "mean_difference": 0.0425, "mean_absolute_difference_as_percent_of_the_mean_size": 8.4, "mean_absolute_difference_in_changes_between_members_as_percent_of_their_mean_size": 7.1}, "CCSD(T) on a cluster against r²SCAN+rVV10": {"on_each_member's_sign": {"agree": 4, "disagree": 0}, "on_each_pair's_order": {"agree": 6, "disagree": 0}, "mean_difference": 0.065, "mean_absolute_difference_as_percent_of_the_mean_size": 12.8, "mean_absolute_difference_in_changes_between_members_as_percent_of_their_mean_size": 6.6}, "RPBE against r²SCAN+rVV10": {"on_each_member's_sign": {"agree": 3, "disagree": 0, "too_close_to_tell": 1}, "on_each_pair's_order": {"agree": 6, "disagree": 0}, "mean_difference": 0.248, "mean_absolute_difference_as_percent_of_the_mean_size": 48.8, "mean_absolute_difference_in_changes_between_members_as_percent_of_their_mean_size": 30.8}, "ωB97M-V on a cluster against r²SCAN+rVV10": {"on_each_member's_sign": {"agree": 4, "disagree": 0}, "on_each_pair's_order": {"agree": 6, "disagree": 0}, "mean_difference": 0.0475, "mean_absolute_difference_as_percent_of_the_mean_size": 9.4, "mean_absolute_difference_in_changes_between_members_as_percent_of_their_mean_size": 6.2}}}, {"quantity": "the reaction energy, in eV", "methods_and_checks": ["Plane-wave PAW DFT on slabs in VASP 6.6.1, with no zero-point terms. A learned potential proposed the structures, r²SCAN+rVV10 converged them, and any other method is a single point on those. Where 17 saddles from the same search were set against experiments, mostly for small molecules on silicon and metals, r²SCAN+rVV10's energy from the gas was off by 0.38 eV on average (70% of their mean size), and too low in 16. Against seven measured activation energies of eliminations from silanes, halodisilanes and germanes in the gas, r²SCAN+rVV10 with zero-point terms was off by 0.18 eV on average (8%), and missed our mark on the changes between like reactions (0.28 eV off, or about 100% of their mean size). On those molecules ωB97M-V (7%) and CCSD(T) (5%) met our marks. The highest step of one atom's removal didn't predict the measured activation energies of eight whole etches of Si and SiO₂, and missed our mark. Three of those, all by halogens or their atoms, had a stage for which no path to a stable product was found, and the other five were off by 0.8 eV on average (about 80%). These checks, and any counts of repeated searches, are from calculations in our DFT code, another code. The quickest 26 of 28 steps that were searched afresh in both codes had the same sort of outcome, though in one a search found only a part of the path. Their r²SCAN+rVV10 barriers and other energies differed by a mean 0.018 eV (under 2%), and by at most 0.05 eV but for two reaction energies (0.13 and 0.28 eV), whose searches probably found different products. The other 2 weren't compared. RPBE has no dispersion term, so can put a state that dispersion binds, as it does a large adsorbed molecule, far too high. The methods' agreement is therefore also counted without it. A value “on a cluster” is a hybrid's on the slab, corrected to the named method on a cluster that is cut from it, and so isn't independent of that hybrid's."], "members": [{"member": "Si(111), with one CH₃ on each top Si atom; site 1; (*Si)₃Si(CH₃); bond to CH₃", "r²SCAN+rVV10": -1.43, "CCSD(T) on a cluster": -1.34, "HSE06-D3(BJ)": -1.26, "rev-vdW-DF2": -1.35, "RPBE": -1.65, "ωB97M-V on a cluster": -1.37}, {"member": "amorphous SiO₂ with 4.1 Si–CH₃ per nm²; site 3; (*O)₃Si(CH₃); bond to CH₃", "note": "Its own record lists a doubt. Its layer is crowded, and the value includes that strain or its relief.", "r²SCAN+rVV10": -1.71, "CCSD(T) on a cluster": -1.67, "HSE06-D3(BJ)": -1.55, "rev-vdW-DF2": -1.55, "RPBE": -1.69, "ωB97M-V on a cluster": -1.61}, {"member": "α-cristobalite SiO₂(101) with 4.9 single silanols per nm²; site 1; (*O)₃Si(CH₃); bond to CH₃", "note": "It's to the lowest product found. The path's own is -1.41 eV in r²SCAN+rVV10.", "r²SCAN+rVV10": -1.51, "HSE06-D3(BJ)": -1.37, "rev-vdW-DF2": -1.37, "RPBE": -1.49}, {"member": "β-Si₃N₄(0001) with 6.0 NH₂ and 6.0 NH per nm²; site 1; (*N)₂(*NH)Si(CH₃); bond to CH₃", "note": "Its own record lists a doubt.", "r²SCAN+rVV10": -1.86, "CCSD(T) on a cluster": -1.76, "HSE06-D3(BJ)": -1.67, "rev-vdW-DF2": -1.7, "RPBE": -1.92, "ωB97M-V on a cluster": -1.75}], "agreement": {"margin": 0.03, "all methods but CCSD(T) on a cluster and RPBE and ωB97M-V on a cluster": {"on_each_member's_sign": {"agree": 4, "disagree": 0}, "on_each_pair's_order": {"agree": 5, "disagree": 0, "too_close_to_tell": 1}}, "all methods": {"on_each_member's_sign": {"agree": 4, "disagree": 0}, "on_each_pair's_order": {"agree": 5, "disagree": 1}}, "HSE06-D3(BJ) against r²SCAN+rVV10": {"on_each_member's_sign": {"agree": 4, "disagree": 0}, "on_each_pair's_order": {"agree": 6, "disagree": 0}, "mean_difference": 0.165, "mean_absolute_difference_as_percent_of_the_mean_size": 10.1, "mean_absolute_difference_in_changes_between_members_as_percent_of_their_mean_size": 10.7}, "rev-vdW-DF2 against r²SCAN+rVV10": {"on_each_member's_sign": {"agree": 4, "disagree": 0}, "on_each_pair's_order": {"agree": 5, "disagree": 0, "too_close_to_tell": 1}, "mean_difference": 0.135, "mean_absolute_difference_as_percent_of_the_mean_size": 8.3, "mean_absolute_difference_in_changes_between_members_as_percent_of_their_mean_size": 17.4}, "RPBE against r²SCAN+rVV10": {"on_each_member's_sign": {"agree": 4, "disagree": 0}, "on_each_pair's_order": {"agree": 5, "disagree": 1}, "mean_difference": -0.06, "mean_absolute_difference_as_percent_of_the_mean_size": 4.9, "mean_absolute_difference_in_changes_between_members_as_percent_of_their_mean_size": 53.7}, "CCSD(T) on a cluster against r²SCAN+rVV10": {"on_each_member's_sign": {"agree": 3, "disagree": 0}, "on_each_pair's_order": {"agree": 3, "disagree": 0}, "mean_difference": 0.0767, "mean_absolute_difference_as_percent_of_the_mean_size": 4.6, "mean_absolute_difference_in_changes_between_members_as_percent_of_their_mean_size": 14.0}, "ωB97M-V on a cluster against r²SCAN+rVV10": {"on_each_member's_sign": {"agree": 3, "disagree": 0}, "on_each_pair's_order": {"agree": 3, "disagree": 0}, "mean_difference": 0.09, "mean_absolute_difference_as_percent_of_the_mean_size": 5.4, "mean_absolute_difference_in_changes_between_members_as_percent_of_their_mean_size": 11.6}}}]}